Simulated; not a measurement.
{"formula": "CsZn2AsH2", "space_group": "Cmcm", "property": "relaxed structure and formation energy", "method": {"name": "r²SCAN", "program": "dft", "known_error": "On compounds other than oxides and halides in our tests, it missed measured formation enthalpies by 0.06 eV per atom and volumes by 1.6% on average. Its competing phases and elements may have used any of our builds. Put on one zero, their energies agreed within 0.13 meV per atom in nine of ten, but about one magnetic run in fifty ended in another state."}, "notes": ["A learned potential took the relaxation's first steps, and DFT finished it. No distortion of lower symmetry was looked for, except any that an order of spins or orbitals brings, so the crystal may be unstable against one.", "The hull is built from a list of measured and predicted phases of these elements, in the same method. Most of those were relaxed by a learned potential and then loosely by DFT, which in a few left the potential's cell as it was.", "The formation energy leaves out zero-point energy, which matters with so much hydrogen.", "The formation energy is relative to bcc Cs, hcp Zn, black As (not its usual form) and H₂ molecules.", "Our list of phases has no other structure of this formula, so none was compared.", "The gap in r²SCAN is typically 20 to 30% too narrow, by our tests."], "values": {"formation_energy_eV_per_atom": -0.298, "energy_above_hull_meV_per_atom": 19, "cohesive_energy_eV_per_atom": 2.16, "band_gap_eV": 2.09, "gap_is_direct": false, "least_direct_gap_eV": 2.24, "density_g_per_cm3": 4.19, "volume_Å3_per_atom": 22.48, "magnetic_order": "none", "dimensions_of_bonding": 3, "is_polar": false, "nearest_neighbours_Å": {"Zn–H": 1.75, "Zn–As": 2.53, "Cs–H": 3.47}, "neighbours": {"Cs": "6 H (4 at 3.47 and 2 at 3.49 Å), 4 As (2 at 3.62 and 2 at 4.01 Å) and 4 Zn at 3.80 Å", "Zn": "2 H at 1.75 Å (108° apart), 3 Zn (2 at 2.52 and 1 at 2.66 Å) and 2 As at 2.53 Å [ZnH₂As₂ tetrahedron, angles 102 to 117°]", "As": "4 Zn at 2.53 Å and 4 Cs (2 at 3.62 and 2 at 4.01 Å)", "H": "2 Zn at 1.75 Å (92° apart) and 3 Cs (2 at 3.47 and 1 at 3.49 Å)"}, "lowest_mixture_of_other_formulas": [{"formula": "CsZnH3", "space_group": "P2_1/c", "share_of_atoms": 0.556, "formation_energy_eV_per_atom": -0.245, "structure_is_from": "Alexandria"}, {"formula": "CsZn4As3", "space_group": "P4/mmm", "share_of_atoms": 0.444, "formation_energy_eV_per_atom": -0.407, "structure_is_from": "the Materials Project"}], "energy_above_that_mixture_meV_per_atom": 19}, "structure": {"cell": {"a": 7.897, "b": 13.571, "c": 5.034}, "sites": [["Cs", "4c", 0, 0.1804, 0.25], ["Zn", "8e", 0.3317, 0, 0], ["As", "4c", 0, 0.6284, 0.25], ["H", "8g", 0.2013, 0.9517, 0.25]], "relaxed_in": "r²SCAN", "before_relaxation": {"source": "a calculated one from the Alexandria database", "space_group": "P2_1/m", "cell": {"a": 7.835, "b": 5.093, "c": 7.933, "beta": 119.29}, "sites": [["Cs", "2e", 0.181, 0.25, 0.3161], ["Zn", "4f", 0.3372, 0, 0.8265], ["As", "2e", 0.6446, 0.25, 0.885], ["H", "2e", 0.1561, 0.25, 0.7357], ["H", "2e", 0.7333, 0.25, 0.3512]]}}, "notes_on_the_results": {"notes": ["The crystal's relaxation began in space group P2_1/m with 12 atoms in the primitive cell, and ended within 0.03 Å of the higher symmetry of space group Cmcm.", "Through its 2 As and 2 H, Zn shares edges with 3 Zn, and corners with 2 Zn (Zn–As–Zn 93°). That count leaves out Cs.", "No moments survive from a start with parallel spins.", "The band gap is indirect, from Γ to a point near k = (0.5, 0, 0). The least direct gap lies at the zone-boundary point k = (0, 1, 0). Here k is in the reciprocal axes of the conventional cell."]}, "run_times": {"relaxation_and_ground_state": ["The learned potential PET-MAD, first guess at the structure, which DFT may not use (12 atoms): 12 s on 4 vCPUs (Intel Xeon).", "r²SCAN single point (12 atoms, 45 k-points, spin-polarised): 13 s on 4 vCPUs (AMD EPYC).", "r²SCAN relaxation, 2 runs (12 atoms): 6 s (45 k-points, 7 steps) and 10 s (144 k-points, 2 steps) on 16 vCPUs.", "r²SCAN single point with band energies (12 atoms, 45 k-points, bands at 65 k-points): 10 s on 16 vCPUs (Intel Xeon).", "r²SCAN single point with band energies (12 atoms, 45 k-points, bands at 20 k-points): 6 s on 4 vCPUs (AMD EPYC).", "Together these used 9.0 vCPU-minutes."]}}